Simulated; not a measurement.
{"formula": "C18H10Ca2CuO14", "space_group": "P-1", "property": "refractive index and optical absorption", "method": {"name": "r²SCAN+rVV10 by independent particles, moved to HSE06's gap, without excitons, local fields, phonons or spin–orbit coupling", "program": "dft", "known_error": "We have no test on magnets, and in our tests on 54 other crystals with direct gaps over 1.2 eV, it missed the refractive index measured below the gap by 3% on average."}, "notes": ["In a magnet one shift for all transitions is crude, and those within an ion's own shell, which colour many such crystals, are missing. Local fields, which are strong in a molecule or a molecular ion, would lower the index most along its bonds, and can halve the birefringence, though they hardly changed a carbonate's.", "The onsets share the error of HSE06's gap. In our tests on nine magnetic oxides of copper, HSE06's gap was always wider than the measured one, by 1.4 eV on average.", "Coordinates of k are in the reciprocal axes of the conventional cell.", "The remaining notes are on the crystal's structure and ground state.", "r²SCAN binds monovalent Cu in oxides too weakly against divalent Cu and the metal, by about 0.1 eV for each Cu atom in our test against measurement. So it makes Cu₂O unstable against CuO and Cu, though the real one is stable.", "Without a U, the gap in r²SCAN+rVV10 of a compound with moments on an open d shell can be several times too narrow.", "r²SCAN+rVV10 can choose the wrong magnetic order, or give one to a crystal that really has none."], "caution": "The crystal's structure or ground state is in some doubt; see the notes after the results.", "structure": {"cell": {"a": 6.497, "b": 8.729, "c": 8.873, "alpha": 103.27, "beta": 110.47, "gamma": 92.68}, "sites": [["Ca", "2i", 0.3641, 0.206, 0.4122], ["Cu", "1a", 0, 0, 0], ["H", "2i", 0.0682, 1.0076, 0.6852], ["H", "2i", 0.1077, 0.8347, 0.6096], ["H", "2i", 0.1664, 0.3267, 0.7251], ["H", "2i", 0.3055, 0.5807, 0.2312], ["H", "2i", 0.3355, 0.8329, 0.8753], ["C", "2i", 0.1845, 0.292, 0.0309], ["C", "2i", 0.2099, 0.4377, 0.8212], ["C", "2i", 0.229, 0.4388, 0.9823], ["C", "2i", 0.2524, 0.5792, 0.7827], ["C", "2i", 0.268, 0.5722, 0.6169], ["C", "2i", 0.2904, 0.5817, 0.1058], ["C", "2i", 0.3019, 0.7226, 0.9043], ["C", "2i", 0.3219, 0.7235, 0.0662], ["C", "2i", 0.3754, 0.8746, 0.1978], ["O", "2i", 0.0057, 0.0993, 0.3738], ["O", "2i", 0.1084, 0.161, 0.9157], ["O", "2i", 0.2151, 0.3035, 0.1795], ["O", "2i", 0.2709, 0.4392, 0.5287], ["O", "2i", 0.301, 0.9988, 0.1558], ["O", "2i", 0.2884, 0.7025, 0.578], ["O", "2i", 0.4905, 0.8829, 0.3459]], "relaxed_in": "r²SCAN+rVV10", "starting_structure": "a measured one from the Crystallography Open Database"}, "values": {"refractive_index_at_long_wavelengths": 1.77, "electronic_permittivity": 3.12, "refractive_index_at_589_nm": 1.81, "refractive_index_at_589_nm_by_polarisation": {"at 12° from a": 1.59, "at 25° from c": 1.9, "at 11° from b": 1.92}, "birefringence_at_long_wavelengths": 0.302, "birefringence_at_589_nm": 0.332, "abbe_number": 26, "onset_of_direct_absorption_at_1_per_μm_eV": 4.19, "onset_above_band_gap_eV": 0.61, "onset_of_direct_absorption_at_10_per_μm_eV": 4.94, "direct_absorption_at_589_nm_per_μm": 0, "efficiency_of_an_ideal_solar_cell_0.5_μm_thick_by_direct_absorption_percent": 0.5}, "ground_state": {"method": "r²SCAN+rVV10", "program": "dft", "energy_above_hull_meV_per_atom": 148, "magnetic_order": "ferromagnetic", "kind_of_order_is_decided_in_this_method": false}, "notes_on_the_results": {"notes": ["Every transition is moved up by 1.49 eV, which makes the least direct gap 3.59 eV, as in HSE06. That is also its band gap, to within 0.02 eV.", "The transition across r²SCAN+rVV10's least direct gap, at the zone-boundary point k = (0, 0.5, 0), is weak: its Kane energy 2|p|²/m is 0.04 eV, as a mean over polarisations. The first transition at that point whose mean Kane energy is 1 eV or more lies 1.73 eV higher.", "Direct absorption that is under 1 per μm, but can still matter in a thick piece, begins at the least direct gap of 3.59 eV.", "Some polarisation reaches 1 per μm at 3.59 eV, and each has done so by 4.63 eV. But they don't all reach it at once until 4.92 eV.", "Up to 11 eV, the mean ε₂, smoothed, has peaks of 5.1 at 5.9 eV and 1.8 at 10.0 eV.", "The remaining notes are on the crystal's structure and ground state.", "The magnetic order is undecided, since the lowest states are too close to rank with confidence."]}, "run_times": {"this_property": ["HSE06 single point with band energies (45 atoms, 16 k-points, bands at 6 k-points, spin-polarised): 1.8 min on 16 vCPUs (AMD EPYC).", "r²SCAN+rVV10 single point with independent-particle optics, 2 runs (45 atoms, 120 k-points, spin-polarised): 2.6 min (1 k-point for the optics, 69 empty bands) and 53 min (120 empty bands) on 16 vCPUs (AMD EPYC).", "Together these used 15 vCPU-hours."]}}